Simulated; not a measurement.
{"formula": "NaSrBO3", "space_group": "P2_1/c", "property": "Bader charges", "method": {"name": "r²SCAN, with Bader's analysis of the density", "program": "our DFT code", "known_error": "In our tests on over 100 crystals, our DFT code's and VASP's mean charges of an element differed by 0.01 e in the median, and by about 0.3 e at most, in perchlorates, where our DFT code's match a calculation with all the electrons."}, "notes": ["A Bader charge is not an oxidation state: in a salt it's usually smaller, and in an alloy it also counts how the atoms share the space.", "Our own script averages the atoms' charges, and gives any maximum of the density on a bond between two like atoms of a non-metal or metalloid to those atoms.", "The remaining notes are on the crystal's structure and ground state.", "The gap in r²SCAN is typically 20 to 30% too narrow, by our tests."], "values": {"mean_charges_e": {"Na": 0.87, "Sr": 1.63, "B": 2.38, "O": -1.63}, "mean_basin_volumes_Å3": {"Na": 7.5, "Sr": 16.6, "B": 1.7, "O": 15.7}}, "structure": {"cell": {"a": 5.32, "b": 9.24, "c": 6.033, "beta": 100.67}, "sites": [["Na", "4e", 0.2432, 0.2415, 0.4648], ["Sr", "4e", 0.2537, 0.5858, 0.2832], ["B", "4e", 0.2523, 0.5808, 0.7612], ["O", "4e", 0.0705, 0.645, 0.8647], ["O", "4e", 0.2275, 0.0607, 0.1882], ["O", "4e", 0.4599, 0.6581, 0.7175]], "relaxed_in": "r²SCAN", "starting_structure": "a calculated one from the Materials Project"}, "ground_state": {"method": "r²SCAN", "program": "our DFT code", "energy_above_hull_meV_per_atom": 0, "magnetic_order": "none"}, "run_times": {"this_property": ["Our DFT code, r²SCAN single point with Bader charges (24 atoms, 120 k-points): 18 s on 16 vCPUs (AMD EPYC)."]}}